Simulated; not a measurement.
{"conductor": "W (bcc)", "space_group": "Im-3m (229)", "shape": "a free-standing (110) film", "atoms_in_the_bare_cut's_repeat": "W6", "nominal_thickness_nm_at_r²SCAN's_lattice": 1.35, "series": ["The (110) films of W (bcc)"], "about": "The ballistic conductance counts the channels that are open along the current, with the atoms at rest. It's the most that this perfect periodic structure could pass, with ideal contacts, and isn't a resistivity: a real line conducts far less once it's longer than a mean free path, and roughness can scatter its surface's states most.", "method": "Plane-wave PAW DFT in VASP, in r²SCAN, PBEsol, RPBE and PBEsol+SOC, at 450 eV, with the datasets W_sv, about 15 Å of vacuum and no dipole correction. The structure is r²SCAN's, and in PBEsol and RPBE it's scaled evenly to that method's own bulk volume, without being relaxed again. PBEsol+SOC adds spin–orbit coupling to PBEsol's converged potential, without further self-consistency. The self-consistent run, which gives the work function, has a Gaussian smearing of 0.06 eV, and k-points that span 60 Å or more. In its fixed potential we took the bands and their slopes at 3840 k-points in r²SCAN, on a mesh that is 4 times as fine near the Fermi level. Our own script then continued each level linearly across its cell of that mesh, found the chemical potential at 300 K, and averaged the number of open channels over the electrons' energies. The bulk's values are calculated likewise, along the same direction. The nominal thickness is that of a layer that holds the conductor's atoms at the bulk's mean volume for an atom. The excess energy is at 0 K, over as much of the bulk crystal as its atoms make. 1 fΩ m² is 10⁻¹⁵ Ω m², and one quantum is 77.5 µS.", "structure_found_by": "It's a flat cut through the crystal. It keeps r²SCAN's bulk lattice along its plane, in the shortest repeat. PBEsol relaxed all its atoms, both as cut and from a shaken start with no symmetry. The shaken one ended no lower, to within 4 meV, so r²SCAN then relaxed the other. Longer repeats and other packings weren't searched, so it needn't be the lowest form, and a real film might reconstruct or break up. r²SCAN's relaxation has 0.1 eV of smearing, and k-points that span 40 Å or more. With those it also tried a start with parallel moments and one with mixed signs. No moment of 0.1 μB stayed that lowers the cell by 3 meV, so the final runs start with no spin.", "tests": "Our sums gave free electrons' exact conductance within 1% in one, two and three dimensions, but they can miscount at a node or a small gap, usually upwards, unless the mesh there is very fine. Several metals' bulk conductances are within about 1% of those that a second code, our DFT code, gave by another method, and CoSi's and CuAl2's within 3%. A finer mesh moved most tested bulks' by at most about 1%. In seven films, of Cu, Ru, Mo, NiAl, MoP, CoSi and NbAs, a cutoff of 600 eV, 5 Å more vacuum, denser k-points or a finer mesh for the bands moved r²SCAN's conductance by at most 1.1%, its excess energy by 0.4% and its work function by 0.03 eV (0.7%). ", "lab_check": "The conductance hasn't been checked against measurements. The work functions missed our check, on 24 clean faces of ten elements, in films of 1.5 nm or more, against Derry, Kern and Worth's recommended values (as arXiv:1902.07811 quotes them). On average r²SCAN's were 0.28 eV (5.9%) off, PBEsol's 0.20 eV (4.2%) and RPBE's 0.41 eV (8.7%), mostly too low, where our mark was 5%. Their changes between faces were 38 to 43% off, against a mark of 35%, though about 89% had the right sign.", "results": {"r²SCAN": {"ballistic_conductance_along": {"[1-1-1]": {"in_quanta_of_2e2_over_h_per_nm_of_width": 18.1, "per_area_of_the_cross_section_per_fOhm_m2": 1.04, "the_bulk's_per_fOhm_m2": 0.834, "over_the_bulk's": 1.25, "quanta_with_the_chemical_potential_shifted_by_eV": {"-0.2": 18.7, "-0.1": 18.3, "+0.1": 19.4, "+0.2": 21.3}, "conductivity_over_the_bulk's_if_all_states_had_one_lifetime": 1.03}, "[001]": {"in_quanta_of_2e2_over_h_per_nm_of_width": 19.1, "per_area_of_the_cross_section_per_fOhm_m2": 1.1, "the_bulk's_per_fOhm_m2": 0.875, "over_the_bulk's": 1.25, "quanta_with_the_chemical_potential_shifted_by_eV": {"-0.2": 20.2, "-0.1": 19.6, "+0.1": 19.9, "+0.2": 21.9}, "conductivity_over_the_bulk's_if_all_states_had_one_lifetime": 1.11}}, "density_of_states_at_the_chemical_potential_per_eV_and_atom_of_the_conductor": 0.518, "the_bulk's_density_of_states": 0.37, "work_function_eV": 4.86, "excess_energy_eV_per_atom": 0.521, "excess_energy_per_nominal_surface_J_m2": 3.52}, "PBEsol": {"lengths_scaled_by": 0.9949, "ballistic_conductance_along": {"[1-1-1]": {"in_quanta_of_2e2_over_h_per_nm_of_width": 20.0, "per_area_of_the_cross_section_per_fOhm_m2": 1.16, "the_bulk's_per_fOhm_m2": 0.953, "over_the_bulk's": 1.22, "quanta_with_the_chemical_potential_shifted_by_eV": {"-0.2": 19.7, "-0.1": 19.4, "+0.1": 21.4, "+0.2": 23.0}, "conductivity_over_the_bulk's_if_all_states_had_one_lifetime": 1.0}, "[001]": {"in_quanta_of_2e2_over_h_per_nm_of_width": 20.7, "per_area_of_the_cross_section_per_fOhm_m2": 1.2, "the_bulk's_per_fOhm_m2": 0.989, "over_the_bulk's": 1.21, "quanta_with_the_chemical_potential_shifted_by_eV": {"-0.2": 20.9, "-0.1": 20.5, "+0.1": 21.8, "+0.2": 23.3}, "conductivity_over_the_bulk's_if_all_states_had_one_lifetime": 1.06}}, "density_of_states_at_the_chemical_potential_per_eV_and_atom_of_the_conductor": 0.597, "the_bulk's_density_of_states": 0.442, "work_function_eV": 4.9, "excess_energy_eV_per_atom": 0.522, "excess_energy_per_nominal_surface_J_m2": 3.56}, "RPBE": {"lengths_scaled_by": 1.008, "ballistic_conductance_along": {"[1-1-1]": {"in_quanta_of_2e2_over_h_per_nm_of_width": 18.9, "per_area_of_the_cross_section_per_fOhm_m2": 1.08, "the_bulk's_per_fOhm_m2": 0.862, "over_the_bulk's": 1.25, "quanta_with_the_chemical_potential_shifted_by_eV": {"-0.2": 19.0, "-0.1": 18.6, "+0.1": 20.2, "+0.2": 22.0}, "conductivity_over_the_bulk's_if_all_states_had_one_lifetime": 1.02}, "[001]": {"in_quanta_of_2e2_over_h_per_nm_of_width": 19.6, "per_area_of_the_cross_section_per_fOhm_m2": 1.12, "the_bulk's_per_fOhm_m2": 0.901, "over_the_bulk's": 1.24, "quanta_with_the_chemical_potential_shifted_by_eV": {"-0.2": 20.2, "-0.1": 19.9, "+0.1": 20.5, "+0.2": 22.5}, "conductivity_over_the_bulk's_if_all_states_had_one_lifetime": 1.09}}, "density_of_states_at_the_chemical_potential_per_eV_and_atom_of_the_conductor": 0.601, "the_bulk's_density_of_states": 0.428, "work_function_eV": 4.66, "excess_energy_eV_per_atom": 0.465, "excess_energy_per_nominal_surface_J_m2": 3.09}, "PBEsol+SOC": {"lengths_scaled_by": 0.9949, "ballistic_conductance_along": {"[1-1-1]": {"in_quanta_of_2e2_over_h_per_nm_of_width": 18.7, "per_area_of_the_cross_section_per_fOhm_m2": 1.08, "the_bulk's_per_fOhm_m2": 0.869, "over_the_bulk's": 1.25, "quanta_with_the_chemical_potential_shifted_by_eV": {"-0.2": 18.1, "-0.1": 18.0, "+0.1": 19.4, "+0.2": 20.8}, "conductivity_over_the_bulk's_if_all_states_had_one_lifetime": 1.01}, "[001]": {"in_quanta_of_2e2_over_h_per_nm_of_width": 19.2, "per_area_of_the_cross_section_per_fOhm_m2": 1.11, "the_bulk's_per_fOhm_m2": 0.89, "over_the_bulk's": 1.25, "quanta_with_the_chemical_potential_shifted_by_eV": {"-0.2": 18.6, "-0.1": 18.5, "+0.1": 19.7, "+0.2": 21.0}, "conductivity_over_the_bulk's_if_all_states_had_one_lifetime": 1.08}}, "density_of_states_at_the_chemical_potential_per_eV_and_atom_of_the_conductor": 0.59, "the_bulk's_density_of_states": 0.411}}, "agreement_on_the_conductance_per_area": {"[1-1-1]": {"range_across_methods_as_percent_of_their_mean": 11, "it_is": "above the bulk's in every method"}, "[001]": {"range_across_methods_as_percent_of_their_mean": 9, "it_is": "above the bulk's in every method"}}, "inside_the_film": {"about": "In r²SCAN. The shares of the conductance along [1-1-1] weigh each state by its projections on the atoms' spheres, which favour d orbitals.", "layers": 6, "spacings_of_the_top_layers_in_the_bulk_and_here_A": [[2.244, 2.159], [2.244, 2.254], [2.244, 2.239]], "percent_of_the_conductance_by_layer_from_the_top": [["W", 25.3], ["W", 11.9], ["W", 12.8], ["W", 12.8], ["W", 11.9], ["W", 25.3]]}, "structure_in_r²SCAN": {"repeat_A": [[2.7477, 0.0, 0.0], [-0.9159, 2.5906, 0.0]], "currents'_directions": {"[1-1-1]": [1.0, 0.0, 0.0], "[001]": [0.577, 0.816, 0.0]}, "atoms_A": [["W", 0.916, 1.295, 7.567], ["W", 0.0, 0.0, 9.727], ["W", 0.916, 1.295, 11.981], ["W", 0.0, 0.0, 14.219], ["W", 0.916, 1.295, 16.473], ["W", 0.0, 0.0, 18.633]]}, "run_times": ["r²SCAN relaxation of a bulk crystal, in VASP, 2 runs (1 atoms): 13 to 32 s each on 16 vCPUs (AMD EPYC, Intel Xeon).", "r²SCAN bands of a bulk crystal, in VASP (1 atoms): 272 s on 16 vCPUs (AMD EPYC).", "PBEsol relaxation of a bulk crystal, in VASP, 2 runs (1 atoms): 5 to 12 s each on 16 vCPUs (AMD EPYC).", "PBEsol bands of a bulk crystal, in VASP (1 atoms): 67 s on 16 vCPUs (Intel Xeon).", "RPBE relaxation of a bulk crystal, in VASP, 2 runs (1 atoms): 11 to 16 s each on 16 vCPUs (AMD EPYC, Intel Xeon).", "RPBE bands of a bulk crystal, in VASP (1 atoms): 48 s on 16 vCPUs (Intel Xeon).", "PBEsol bands with spin–orbit coupling of a bulk crystal, in VASP (1 atoms): 193 s on 16 vCPUs (Intel Xeon).", "PBEsol relaxation of a film, in VASP, 2 runs (6 atoms): 94 to 209 s each on 16 vCPUs (AMD EPYC, Intel Xeon).", "r²SCAN relaxation of a film, in VASP (6 atoms): 321 s on 16 vCPUs (AMD EPYC).", "r²SCAN single point of a film, in VASP, 2 runs (6 atoms): 361 to 845 s each on 16 vCPUs (AMD EPYC, Intel Xeon).", "r²SCAN bands of a film, in VASP (6 atoms): 8,636 s on 16 vCPUs (AMD EPYC).", "r²SCAN single point of a bulk crystal, in VASP (1 atoms): 51 s on 16 vCPUs (Intel Xeon).", "PBEsol bands of a film, in VASP (6 atoms): 3,886 s on 16 vCPUs (AMD EPYC).", "PBEsol single point of a bulk crystal, in VASP (1 atoms): 38 s on 16 vCPUs (Intel Xeon).", "RPBE bands of a film, in VASP (6 atoms): 3,287 s on 16 vCPUs (AMD EPYC).", "RPBE single point of a bulk crystal, in VASP (1 atoms): 40 s on 16 vCPUs (Intel Xeon).", "PBEsol bands with spin–orbit coupling of a film, in VASP (6 atoms): 11,489 s on 16 vCPUs (Intel Xeon)."]}